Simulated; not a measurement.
{"formula": "K3LiZn2H8", "space_group": "P-3m1", "property": "orbital make-up of the electronic states", "method": {"name": "r²SCAN, with Löwdin's projections of the states", "program": "our DFT code", "known_error": "In our tests on 61 crystals, our DFT code and VASP agreed within 0.05 eV on a centre and 1 point on a share nine times in ten, but another choice of orbitals often changes a share by 10 to 60% of itself, and typically moves a centre by 0.1 eV, or by 0.3 for an early metal's d and 0.7 for a metal's p."}, "notes": ["Our DFT code projects the states on free atoms' orbitals, made orthogonal by Löwdin's method, and our own script averages over energy, so counts and shares are approximate.", "A shell's centre is the mean energy of the middle 80% of its filled states, over all its element's atoms, and its marks are the means around their 10% and 90% points. Its count includes its share of the bonds, so a formally empty shell has one too.", "In our tests against measurement (in arXiv:1505.05245 and arXiv:2007.11150), r²SCAN put the d states of Zn and Cd 1.6 to 3.2 eV too high.", "Energies are from the valence-band top, and states are counted down to −12 eV, or −17 for K 3p and Zn 3d. A shell may have gaps between its marks, so its centre is a mean and needn't be a level. Weight in a distant band can pull a mark far out, and the centre too.", "The shares of the highest filled and the lowest empty state are means over any states that are degenerate with them. Those within 0.3 eV can differ, since a flatter band nearby can outweigh that state.", "The remaining notes are on the crystal's structure and ground state.", "The gap in r²SCAN is typically 20 to 30% too narrow, by our tests."], "caution": "Some of these results are doubtful; see the notes after them.", "values": {"filled_shells": {"K 3p": {"electrons_per_atom": 6.0, "centre_eV": -12.59, "lower_mark_eV": -12.9, "upper_mark_eV": -12.4}, "Zn 3d": {"electrons_per_atom": 10.0, "centre_eV": -5.12, "lower_mark_eV": -5.4, "upper_mark_eV": -4.3}, "H 1s": {"electrons_per_atom": 1.6, "centre_eV": -1.58, "lower_mark_eV": -4.9, "upper_mark_eV": -0.3}}, "shares_within_0.3_eV_of_the_valence_band_top_percent": {"H 1s": 86, "Zn 3d": 7, "the rest": 7}, "shares_within_0.3_eV_of_the_conduction_band_bottom_percent": {"H 1s": 3, "the rest": 97}, "shares_of_the_highest_filled_state_percent": {"H 1s": 87, "Zn 3d": 7, "the rest": 5}, "shares_of_the_lowest_empty_state_percent": {"H 1s": 1, "the rest": 99}}, "structure": {"cell": {"a": 5.59, "c": 7.397}, "sites": [["K", "1a", 0, 0, 0], ["K", "2d", "1/3", "2/3", 0.3245], ["Li", "1b", 0, 0, 0.5], ["Zn", "2d", "1/3", "2/3", 0.7559], ["H", "2d", "1/3", "2/3", 0.972], ["H", "6i", 0.1746, 0.8254, 0.6687]], "relaxed_in": "r²SCAN", "starting_structure": "a calculated one from the Alexandria database"}, "ground_state": {"method": "r²SCAN", "program": "our DFT code", "energy_above_hull_meV_per_atom": 4, "magnetic_order": "none"}, "notes_on_the_results": {"notes": ["The highest energy at which K 3p holds most of the states is −12.37 eV, and the next band begins 6.95 eV above that.", "The rest of the states lies in shells that aren't named, such as most elements' outer s, or in no orbital, as between the atoms. At the conduction-band bottom it is so large that the named shells are a poor description. Most metals' empty p shells aren't projected on, so their neighbours' counts and shares take in part of that weight."]}, "run_times": {"this_property": ["Our DFT code, r²SCAN single point with density of states (14 atoms, 100 k-points, 1,152-point k-mesh for the density of states): 13 s on 16 vCPUs (Intel Xeon)."]}}